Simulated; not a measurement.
{"property": "adsorption energy", "adsorbate": "H", "adsorbate_name": "hydrogen atom", "adsorbate_formula": "H", "surface": "bare Ti(0001)", "series": ["Adsorption of single atoms on bare Ti(0001), changing the element", "Adsorption of H on the close-packed faces of bare metals, changing the metal"], "definition": "The energy of the slab with one adsorbate, less those of the relaxed clean slab and the free adsorbate, so that a negative one means binding. It has no zero-point, thermal or spin–orbit term.", "method": "Plane-wave PAW DFT, with a dipole correction and Gaussian smearing of 0.2 eV, extrapolated to none. r²SCAN+rVV10 relaxed the slabs at a cutoff of 570 eV with a shifted 2×2 mesh, and their energies are single points with a Γ-centred 3×3 mesh. rev-vdW-DF2, vdW-DF2 and RPBE each relaxed the lowest structure and its references again, with no search of its own (so a looser form may be lower in it) and with the slab scaled to its own lattice, at 510 eV (570 for vdW-DF2). The free adsorbate is in a box, at Γ with 0.01 eV of smearing. The DFT code's cutoffs are the middle of a smooth edge, and its single points have its search for lower electronic states. Its runs with the adsorbate are spin-polarised, with a free moment.", "slab": "The slab was cut from the bulk crystal, with 4 atomic layers. The lowest 2 are held at the bulk's places. Its cell has 64 Ti, and one adsorbate on one side, which is 0.84 per nm².", "search": "The learned potential PET-MAD with D3 and another learned potential proposed poses from 128 starts and 8 further moves. DFT took a few steps in 2 trials, and went on to relax 2. The search didn't look for reactions with the surface or for sites beneath it, which may lie lower. Starts were put in contact, so a barrier may lie between the gas and a structure here.", "known_errors": "Against 21 measured energies of atoms, CH₃, CO and NO on late transition metals, most at a higher coverage than ours, r²SCAN+rVV10 failed our check. It missed them by 0.55 eV on average (23% of their mean), always binding too strongly, and changes between like cases by 0.14 eV (38%). The other methods' errors in the energies were 20% in rev-vdW-DF2, 8% in vdW-DF2 and 8% in RPBE. For CO and NO alone r²SCAN+rVV10's error was 51%, and it put CO on another site on 4 of 5 metals where it is measured on top. Against the RPA on its own structures, on Cu, Ru, Mo and TiN, r²SCAN+rVV10 bound molecules more strongly by 0.42 eV on average (44%, in 38 cases), and atoms and radicals by 0.45 eV (12%, in 17). rev-vdW-DF2 did so by 21% and 13%. In 70 random cases, two searches that were at least as thorough as this one differed by over 0.05 eV in five (by up to 1.2 eV, or about 50%), and in a sixth only one of them found a minimum with the molecule whole. So a lower structure is missed in a few per cent or more. In 25 cases, 1.3 to 2 times the area moved the energy by 0.02 eV on average (1%), and 0.19 at most. On ten metallic faces two more held layers moved CO's and O's energies by 0.06 eV on average (2%), and by 0.13 at most.", "notes": ["This slab's lowest state is magnetic in r²SCAN+rVV10, and more weakly so in RPBE, which wasn't checked against a measurement.", "That magnetism lowers the clean slab by 3.4 eV in r²SCAN+rVV10, which is probably much exaggerated."], "doubts": ["Some of these results are doubtful; see the notes after them."], "adsorption_energy_eV": {"r²SCAN+rVV10": -3.54, "rev-vdW-DF2": -3.51, "vdW-DF2": -3.44, "RPBE": -3.27}, "agreement": "The 4 functionals agree on the sign. They span 0.27 eV, or 8% of r²SCAN+rVV10's value.", "the_same_from_half_of_H2_eV": {"r²SCAN+rVV10": -1.21, "rev-vdW-DF2": -1.08, "vdW-DF2": -0.99, "RPBE": -0.98}, "in_r²SCAN+rVV10": {"geometry": {"about": "A bond here is a distance within 0.4 Å of the sum of two covalent radii, or 0.3 Å with H.", "binding": "It is bonded to 3 Ti of the surface, in a hollow with no atom of the next layer beneath it.", "bonds_to_the_surface": {"adsorbate H to surface Ti": {"ang": [1.97, 1.97, 1.97], "bond_index_ICOBI": [0.23, 0.23, 0.23]}}, "height_of_its_lowest_H_over_the_outermost_Ti_ang": 1.1, "largest_move_in_the_slab_but_for_H_ang": {"Ti": 0.05}, "shortest_distance_to_its_periodic_images_ang": 11.71}, "parts_of_the_energy_eV": {"straining_the_slab": 0.02, "joining_the_two_in_those_shapes": -3.56}, "rVV10's_term_within_the_whole_eV": -0.03, "bader_charges_e": {"warning": "Some basins in these runs were ill defined or lay off the nuclei, so these charges are less sure than usual.", "net_on_the_adsorbate's_atoms": -0.71, "at_its_closest_bonds_before_and_after": {"surface Ti": [-0.14, 0.12]}}, "work_function_clean_and_covered_eV": [4.06, 4.08], "d_band_centre_of_the_clean_site_from_the_fermi_level_eV": {"Ti": 1.1}, "moments_muB": {"free_adsorbate": 1.0, "clean_slab": 0.57, "slab_with_the_adsorbate": 1.59, "of_which_on_the_adsorbate_by_hirshfeld": -0.06, "sum_of_the_slab's_atoms'_sizes_clean_and_covered": [64.8, 63.9]}, "vibrations": {"about": "Harmonic and unscaled. The slab is fixed. Modes against the surface are rough, and those under 100 cm⁻¹ aren't listed.", "adsorbed_per_cm": [993, 990, 987], "change_of_zero_point_energy_on_adsorption_eV": 0.18}, "other_relaxed_structures": [{"binding": "It is bonded to 3 Ti of the surface, in a hollow with an atom of the next layer beneath it.", "closest_bonds": ["adsorbate H to surface Ti, 1.96 Å", "adsorbate H to surface Ti, 1.97 Å"], "energy_from_the_same_zero_eV": -3.53}], "structure": {"about": "In Å, from the slab's nearest atom, with z along the outward normal.", "cell_ang": [[11.71, 0.0, 0.0], [-5.855, 10.141, 0.0], [0.0, 0.0, 24.0]], "adsorbate": ["H 0.00 1.66 1.07"], "nearest_atoms_of_the_slab": ["Ti 0.00 0.00 0.00", "Ti 1.44 2.49 0.00", "Ti -1.44 2.49 0.00", "Ti -2.93 -0.03 -0.05", "Ti 0.00 5.04 -0.05", "Ti 2.93 -0.03 -0.05", "Ti -1.46 0.81 -2.23", "Ti 0.00 3.34 -2.23", "Ti 1.46 0.81 -2.23", "Ti -4.38 2.50 -0.05"]}}, "as_the_other_functionals_relaxed_it": {"rev-vdW-DF2": {"lattice_longer_by_percent": -0.4, "bond_from_its_H_to_Ti_ang": 1.98}, "vdW-DF2": {"lattice_longer_by_percent": 1.6, "bond_from_its_H_to_Ti_ang": 2.01}, "RPBE": {"lattice_longer_by_percent": 1.4, "bond_from_its_H_to_Ti_ang": 2.0}}, "orbital_levels_from_the_vacuum_eV": {"about": "An empty level within 1.2 eV of the vacuum is left out.", "r²SCAN+rVV10": {"free_adsorbate": {"highest_filled": -7.98}}}, "notes_on_the_results": {"doubts": ["In rev-vdW-DF2, the DFT code gave the warning unconfirmed_state for the slab with the adsorbate.", "In rev-vdW-DF2, the DFT code gave the warning unconfirmed_state for the clean slab."]}, "runs_below": "They are those on the slab with its adsorbate, and any that ran out of memory. The references' had like inputs, and are left out with their warnings. The first steps were stopped after six on purpose, which the DFT code can call a failure.", "run_times": ["relaxations with a learned potential, and not DFT (65 atoms): 8 s on one shared H100.", "search for poses with the learned potential PET-MAD-S 1.6.0 and D3 (65 atoms): 309 s on 16 vCPUs (AMD EPYC).", "r²SCAN+rVV10 first steps from several poses in the DFT code (65 atoms): 696 s on 8 vCPUs (AMD EPYC).", "r²SCAN+rVV10 forces at displaced structures, for vibrations, in the DFT code (65 atoms): 1,190 s on 8 vCPUs (AMD EPYC).", "r²SCAN+rVV10 single point, 2 runs (65 atoms): 549 to 1,497 s each on 16 vCPUs (AMD EPYC).", "rev-vdW-DF2 relaxation (65 atoms): 714 s on 8 vCPUs (AMD EPYC).", "rev-vdW-DF2 single point (65 atoms): 1,112 s on 16 vCPUs (AMD EPYC).", "vdW-DF2 relaxation (65 atoms): 707 s on 8 vCPUs (AMD EPYC).", "vdW-DF2 single point (65 atoms): 798 s on 16 vCPUs (Intel Xeon).", "RPBE relaxation (65 atoms): 173 s on 8 vCPUs (AMD EPYC).", "RPBE single point (65 atoms): 415 s on 16 vCPUs (AMD EPYC)."]}